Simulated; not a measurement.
{"formula": "Gd3NiPdAgIn3", "space_group": "P-6", "property": "Mössbauer parameters", "of": {"nucleus": "155Gd"}, "method": {"name": "r²SCAN", "program": "dft", "known_error": "In our tests its isomer shifts missed 17 measured ones by 0.02 mm/s on average, of a range of 0.7."}, "notes": ["The parameters are for atoms at rest. Velocities are for the γ ray of 86.5 keV. The coupling is eQVzz, for the ground level's tabulated quadrupole moment Q of +1270 mb (Stone, IAEA, INDC(NDS)-0833, 2021).", "The isomer shift is against a source in SmPd₃, from the density at the nucleus by a straight line that is fitted to the measured shifts of 17 sites. Thirteen of those sites are in closely related silicides, and none is in an oxide. In our tests on three metals, Vzz was 0.4 to 1.6 times the measured one.", "Spin–orbit coupling is left out, which can move the gradients at and beside Gd and In. In our tests it moved some heavy elements' by next to nothing, and Bi's in Bi₂Se₃ by over half.", "The gradients are those of the magnetic state, whose order, uneven filling of the orbitals or slight distortion can give a site a gradient or an asymmetry that the structure's symmetry forbids.", "The remaining notes are on the crystal's structure and ground state.", "r²SCAN can choose the wrong magnetic order in a metal."], "structure": {"cell": {"a": 7.673, "c": 3.892}, "sites": [["Gd", "3j", 0.0129, 0.4109, 0], ["Ni", "1a", 0, 0, 0], ["Pd", "1d", "1/3", "2/3", 0.5], ["Ag", "1f", "2/3", "1/3", 0.5], ["In", "3k", 0.2451, 0.2431, 0.5]], "relaxed_in": "r²SCAN", "starting_structure": "a calculated one from the Open Quantum Materials Database"}, "values": {"sites": {"Gd": {"isomer_shift_mm_per_s": 0.36, "quadrupole_coupling_mm_per_s": 1.12, "Vzz_1e21_V_per_m2": 2.54, "asymmetry": 0.11, "Vzz_axis": "at right angles to c"}}}, "ground_state": {"method": "r²SCAN", "program": "dft", "energy_above_hull_meV_per_atom": 0, "magnetic_order": "ferromagnetic"}, "notes_on_the_results": {"notes": ["No hyperfine field is given, since in our tests at Eu and Gd its contact part was 3 to 8 times the whole measured field."]}, "run_times": {"this_property": ["r²SCAN single point with electric field gradients, 2 runs (9 atoms, spin-polarised): 63 s (1,200 k-points) and 2.0 min (2,541 k-points) on 16 vCPUs (AMD EPYC)."]}}